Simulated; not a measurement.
{"material": "amorphous Ge₂₁Se₆₈Te₁₁", "nominal_atomic_percent": {"Ge": 21.0, "Se": 68.0, "Te": 11.0}, "how_its_cells_were_made": "A learned potential (a NEP) cooled 6 melts of about 100 atoms (starting temperature 1200 K) at 0.7 K/ps, under 0.3 GPa, and another, PET-MAD, annealed them. VASP, in r²SCAN+rVV10 without spin, then relaxed each glass's atoms and volume at 0 K. The melts were cooled under a load, which was chosen to bring six trial glasses near their measured densities. So fast a quench leaves more disorder than a real glass has, and the composition may really crystallise or unmix.", "cell": "Number 6 of 6. One cell's values scatter about the glass's.", "atoms_in_the_cell": {"Ge": 21, "Se": 68, "Te": 11}, "structure": {"method": "A learned potential's quench, last relaxed in r²SCAN+rVV10 by our DFT code.", "cubic_cell_side_angstrom": 14.578, "positions_angstrom": {"Ge": [[10.27, 0.09, 14.21], [3.6, 2.73, 9.3], [2.21, 3.22, 2.71], [3.46, 7.86, 5.78], [2.0, 11.92, 1.72], [7.23, 11.94, 4.15], [3.7, 11.8, 11.67], [0.54, 8.79, 5.7], [0.5, 10.77, 10.38], [4.95, 4.9, 12.17], [4.57, 10.54, 3.84], [4.81, 5.86, 8.72], [5.12, 13.05, 9.23], [7.37, 4.08, 0.12], [1.86, 0.63, 1.27], [0.29, 8.79, 1.53], [13.68, 3.84, 4.93], [12.8, 3.34, 10.75], [13.63, 1.22, 6.49], [13.22, 11.31, 7.57], [13.98, 6.43, 12.03]], "Se": [[2.33, 0.78, 8.68], [11.0, 12.41, 14.06], [1.39, 12.05, 12.16], [3.2, 13.46, 0.37], [6.06, 11.35, 2.17], [12.77, 5.95, 5.48], [2.66, 11.94, 3.98], [8.85, 6.57, 10.08], [7.12, 3.94, 12.35], [8.26, 0.62, 13.03], [0.68, 6.54, 0.83], [10.66, 8.04, 3.45], [4.12, 10.9, 9.5], [9.59, 11.02, 6.52], [5.41, 7.44, 7.08], [8.95, 1.37, 7.5], [9.48, 11.08, 4.18], [6.57, 2.26, 1.44], [13.18, 8.99, 7.08], [12.19, 6.29, 3.13], [2.52, 1.03, 3.54], [1.6, 8.62, 10.25], [4.28, 5.64, 14.36], [14.23, 1.55, 10.09], [11.64, 11.66, 9.34], [2.46, 9.83, 6.65], [9.76, 4.17, 0.09], [12.8, 10.49, 11.04], [4.23, 8.22, 3.55], [12.91, 9.65, 0.41], [3.53, 3.03, 11.65], [2.81, 4.72, 8.26], [9.27, 11.36, 0.72], [14.15, 4.12, 12.53], [11.72, 7.08, 12.33], [6.59, 4.26, 9.06], [10.15, 0.55, 1.93], [4.8, 6.88, 10.86], [11.92, 2.26, 5.18], [7.24, 14.31, 4.4], [8.99, 8.73, 7.04], [14.46, 3.84, 2.7], [14.09, 9.52, 3.67], [14.55, 13.93, 5.34], [14.44, 7.12, 9.79], [4.8, 13.92, 11.4], [14.26, 12.51, 1.96], [12.62, 12.62, 5.66], [10.71, 2.4, 11.4], [4.72, 10.32, 13.19], [2.31, 9.81, 0.74], [12.03, 1.04, 12.94], [1.43, 6.58, 5.63], [0.69, 12.09, 8.4], [5.7, 2.2, 8.28], [1.21, 7.38, 13.24], [6.36, 6.15, 0.74], [12.36, 4.81, 8.93], [7.38, 12.6, 8.6], [8.48, 7.15, 3.46], [3.76, 4.82, 3.45], [0.64, 2.98, 6.51], [2.34, 2.74, 0.35], [4.06, 14.3, 7.46], [14.17, 0.04, 0.89], [5.88, 10.92, 5.81], [6.46, 0.44, 14.49], [12.74, 0.53, 8.6]], "Te": [[9.49, 14.36, 5.62], [8.58, 9.39, 13.82], [9.85, 4.48, 8.83], [7.52, 3.41, 4.39], [8.7, 5.61, 5.52], [4.92, 3.53, 5.36], [10.21, 8.52, 9.33], [11.5, 7.54, 0.26], [6.96, 10.31, 11.88], [10.63, 3.08, 2.2], [8.79, 14.43, 9.59]]}}, "density": {"method": "The volume that VASP's r²SCAN+rVV10 gave after the learned potential's quench.", "known_error": "It was about 4% under the measured density in 32 chalcogenide glasses and films.", "g_per_cm3": 4.45}, "thermal_conductivity": {"method": "Calculated by the harmonic theory of Allen and Feldman, in r²SCAN+rVV10 without spin, by our plane-wave PAW DFT code. That relaxed the cell's atoms again at its volume, to 0.003 eV/Å, and found its force constants by perturbation theory, at 300 eV and Γ. They were interpolated to 4×4×4 wavevectors, with the long-ranged forces of the Born charges. A mode's diffusivity sums its couplings to the others by the heat flux, and we gave that sum's delta function a Gaussian's standard deviation of 0.36 meV, which is four spacings of the lower half of the modes. The modes have Bose–Einstein statistics, and the structure is frozen at every temperature. Anharmonicity, the long free paths of sound waves, any electrons' heat and a film's interfaces are left out.", "known_error": "It usually reads low, and it failed its check on changes. For about 35 chalcogenide glasses and films at room temperature, it gave a median of about 0.75 of the measured value, and 0.6 to 1.15 for eight in ten. Most bulk selenides read about 0.7, as did Ge₂Sb₂Te₅, the best-measured film, while one laboratory's films and two Te-rich glasses mostly read high. It followed the changes among bulk Ge–Ga–Se glasses, but among like tellurides it did worse than assuming none. Other temperatures are unchecked, and many such glasses soften or crystallise below 600 K.", "at_300_k_w_per_m_k": 0.132, "along_x_y_and_z_at_300_k_w_per_m_k": [0.121, 0.141, 0.134], "by_temperature_w_per_m_k": {"100 K": 0.12, "150 K": 0.126, "200 K": 0.129, "250 K": 0.131, "300 K": 0.132, "400 K": 0.133, "500 K": 0.133, "600 K": 0.133}}, "dielectric_response": {"method": "Perturbation theory in r²SCAN+rVV10 by our DFT code, on one shifted k-point, with the ions' part from the harmonic modes at Γ. One soft mode can dominate that part in a cell.", "known_error": "These weren't checked against measurements, and defect levels in a quenched cell's gap can inflate them. In 99 chalcogenide cells the electronic constant was a median 6% above that of a method in VASP, and the static one 9%.", "electronic_dielectric_constant": 7.28, "static_dielectric_constant": 9.46, "mean_born_charges_e": {"Ge": 2.45, "Se": -0.87, "Te": 0.68}}, "run_times": ["r²SCAN+rVV10 relaxation, perturbation theory with a field and Allen–Feldman sums in our DFT code (100 atoms): 1,069 s on 16 vCPUs (AMD EPYC)."]}